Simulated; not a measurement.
{"formula": "Sr7Hf(BO3)6", "space_group": "R-3", "property": "electric field gradients and quadrupole couplings", "method": {"name": "r²SCAN", "program": "dft", "known_error": "In our tests on 74 crystals, 83 quadrupole couplings of various elements lay typically 10% from the measured ones, and within 25% four times in five, though small ones can be far off."}, "notes": ["The gradients are for atoms at rest. Vzz is the tensor's principal value of largest size. A coupling is the size of eQVzz/h, for the isotope's tabulated quadrupole moment Q (Stone, IAEA, INDC(NDS)-0833, 2021). A site's number counts its element's sites in the structure's order.", "Spin–orbit coupling is left out, which can move the gradients at and beside Hf. In our tests it moved some heavy elements' by next to nothing, and Bi's in Bi₂Se₃ by over half.", "The remaining notes are on the crystal's structure and ground state.", "The gap in r²SCAN is typically 20 to 30% too narrow, by our tests."], "caution": "Some of these results are doubtful; see the notes after them.", "values": {"sites": {"Sr1": {"Vzz_1e21_V_per_m2": -1.24, "asymmetry": 0.0, "isotope": "87Sr", "quadrupole_coupling_size_MHz": 9.11, "highest_NQR_line_MHz": 1.52}, "Sr2": {"Vzz_1e21_V_per_m2": -6.81, "asymmetry": 0.54, "isotope": "87Sr", "quadrupole_coupling_size_MHz": 50.2, "highest_NQR_line_MHz": 8.17}, "Hf": {"Vzz_1e21_V_per_m2": 10.5, "asymmetry": 0.0, "isotope": "177Hf", "quadrupole_coupling_size_MHz": 856, "highest_NQR_line_MHz": 183}, "B": {"Vzz_1e21_V_per_m2": 2.65, "asymmetry": 0.38, "Vzz_axis": "at 90° to its shortest bond (to O)", "isotope": "11B", "quadrupole_coupling_size_MHz": 2.6, "highest_NQR_line_MHz": 1.33}, "O1": {"Vzz_1e21_V_per_m2": -5.95, "asymmetry": 0.41, "isotope": "17O", "quadrupole_coupling_size_MHz": 3.68, "highest_NQR_line_MHz": 1.07}, "O2": {"Vzz_1e21_V_per_m2": -5.28, "asymmetry": 0.96, "isotope": "17O", "quadrupole_coupling_size_MHz": 3.27, "highest_NQR_line_MHz": 0.87}, "O3": {"Vzz_1e21_V_per_m2": -6.01, "asymmetry": 0.58, "isotope": "17O", "quadrupole_coupling_size_MHz": 3.72, "highest_NQR_line_MHz": 1.05}}}, "structure": {"cell": {"a": 12.497, "c": 9.411}, "sites": [["Sr", "3a", 0, 0, 0], ["Sr", "18f", 0.0406, 0.4629, 0.3161], ["Hf", "3b", 0, 0, 0.5], ["B", "18f", 0.0554, 0.1989, 0.2429], ["O", "18f", 0.0066, 0.7428, 0.7992], ["O", "18f", 0.04, 0.1561, 0.3844], ["O", "18f", 0.0475, 0.8668, 0.158]], "relaxed_in": "r²SCAN", "starting_structure": "a calculated one from the Materials Cloud three-dimensional crystals database, as copied in the data set Massive Atomic Diversity"}, "ground_state": {"method": "r²SCAN", "program": "dft", "energy_above_hull_meV_per_atom": 0, "magnetic_order": "none"}, "notes_on_the_results": {"notes": ["By Löwdin's projections, B's p orbital along the axis of Vzz holds 0.55 electrons, and the two across it 0.65 each on average. These counts move charge from anions to cations, so they compare only between sites with like neighbours, and to about 0.03 electron. In our tests an imbalance of under 0.2 electron followed the gradient poorly.", "Where the asymmetry is near 1, Vzz's sign and axis say little."]}, "run_times": {"this_property": ["r²SCAN single point with electric field gradients (32 atoms, 100 k-points): 12 s on 16 vCPUs (AMD EPYC).", "r²SCAN single point (32 atoms, 100 k-points): 11 s on 16 vCPUs (AMD EPYC).", "Together these used 6.1 vCPU-minutes."]}}